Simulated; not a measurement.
{"case": "O as an interstitial at the interface of Si₀.₇₅Ge₀.₂₅ on Si(110)", "method": "The results below are calculated by density functional theory, and not measured. Each follows the name of its functional. The learned potential PET-MAD relaxed 231 starting structures. From its lowest, the roomiest holes and displacements of the best, r²SCAN in our DFT code (PAW, 500 eV, Gaussian smearing of 0.1 eV) relaxed 24 to 0.02 eV/Å on a shifted 3×3 k-mesh, and gave the listed sites' values on 7×7. The cell keeps the clean superlattice's size. HSE06, also in our DFT code, ran on the whole cell at r²SCAN's structures. Its value is its difference from r²SCAN on 3×3, added to r²SCAN's. Taking that on 2×2 instead moves the energies and shifts that are given by up to 0.01 eV. Band edges are the bulk crystal's in the same functional, placed in the cell by the potential at its atoms. For the lower density, only each region's lowest site, and any undistorted rival of a distorted one, were relaxed again by r²SCAN in a wider cell, with spin where they had it and values on 3×4. The meshes leave a change of under about 0.03 eV between the densities unresolved. A site has spin only where a moment is given. Nothing has spin–orbit coupling.", "check_against_measurements": "Eight partition energies, of B, P and As between Si or Ge and SiGe and of Be and Zn at junctions on GaAs and InP, were compared with values worked out from measured concentrations, after scaling to the measured alloy where that differed. r²SCAN had the preferred side right in all eight and missed them by 0.05 eV (root mean square), and HSE06 by 0.07 eV, against 0.12 eV for guessing no preference. Arsenic was tested only against Ge, and the values on Si are means over two ordered alloys, of which that with 25% Ge gave P no preference. No measurement tested the segregation energies to the interface itself, the shifts, the offsets, any interstitial, any other dopant or host, or any other sort of junction.", "numerical_checks": "In 13 cases at such junctions, r²SCAN single points in VASP came within 0.02 eV of our DFT code's for one segregation energy each and any shift, and a finer k-mesh moved those by up to 0.02 eV. A longer search found no lower site for that energy. In eight more, with Li, Na, Cu, Br, Tl, Pb, Sc and Cd, r²SCAN in VASP came within 0.03 eV.", "limits": "This is one ordered interface at 0 K, with one dopant atom in each cell. It has no steps, dislocations, vacancies, clusters or second phases, which can dominate a real sample, and nothing tests whether so much of the dopant would dissolve.", "interface": "Calculated figures here are r²SCAN's, unless another method is named. The cell is a coherent (110) superlattice of 27 Å of Si and 27 Å of Si₀.₇₅Ge₀.₂₅, in the diamond structure, at r²SCAN's lattice constant of Si (a = 5.444 Å). The Si₀.₇₅Ge₀.₂₅ is compressed by 0.9% in the plane. The Si₀.₇₅Ge₀.₂₅ is an ordered stand-in for the random alloy, in which every atom has one Ge and three Si neighbours. The atoms and the period were relaxed in r²SCAN from the ideal lattice's sites. No intermixed or stepped interface was tried, and there are no dislocations.", "definitions": "The segregation energy is that of the cell with O on the lowest site found at the interface, less that with it on the lowest found in one side's interior, both as an interstitial. It is negative where the dopant prefers the interface, which reaches from about 3.9 Å under the boundary to 3.9 Å over it. The boundary is the height at which Si, below, meets Si₀.₇₅Ge₀.₂₅. The energies in sites count from that lowest site at the interface. Every cell is neutral and has one dopant, so in an interior too the dopants form a sheet. Its carriers can pass to the other side, 1 to 2 nm away, so that reference isn't a bulk crystal's at a set Fermi level. The shift is the rise that the dopant gives to the bands of Si₀.₇₅Ge₀.₂₅ against those of Si, from the electrostatic potential at each side's deep atoms, followed along its slope to the boundary. Only one of the cell's two interfaces is doped. An offset is the edge of Si₀.₇₅Ge₀.₂₅ less that of Si. O was also tried in place of Ge or Si, with DFT only where the potential put that near the lowest. Sites that replace different atoms are compared at the chemical potentials that the crystals Si and Si₃Ge set.", "warnings": ["The alloy is one ordered arrangement. In r²SCAN two such alloys on Si departed from a steady trend with Ge by about 0.1 eV in the conduction offset and 0.06 eV in donors' energies, so smaller values needn't have a random alloy's sign."], "dopant_density_in_1e14_per_cm2": 1.19, "segregation_energy_eV": {"from the interior of Si": {"r2SCAN": -0.11, "HSE06": -0.11}, "from the interior of Si₀.₇₅Ge₀.₂₅": {"r2SCAN": -0.01, "HSE06": -0.01}}, "band_offset_shift_eV": {"r2SCAN": -0.01, "HSE06": -0.01}, "lowest_site_at_the_interface": {"relaxed_in": "r2SCAN", "place": "the interface", "sort": "as an interstitial", "height_over_the_boundary_A": 1.8, "neighbours": "2 Si at 1.61 to 1.62 Å"}, "partition_energy_eV": {"inside Si₀.₇₅Ge₀.₂₅ less inside Si": {"r2SCAN": -0.1, "HSE06": -0.1}}, "band_offsets_eV": {"r2SCAN": {"clean": {"valence": 0.18, "conduction": -0.09}, "doped": {"valence": 0.17, "conduction": -0.1}}, "HSE06": {"clean": {"valence": 0.2, "conduction": -0.09}, "doped": {"valence": 0.19, "conduction": -0.1}}}, "at_a_lower_density_in_r2SCAN": {"dopant_density_in_1e14_per_cm2": 0.6, "segregation_energy_eV": {"from the interior of Si": -0.11, "from the interior of Si₀.₇₅Ge₀.₂₅": -0.01}, "band_offset_shift_eV": -0.01, "neighbours_at_the_interface": "2 Si at 1.61 Å"}, "sites": [{"relaxed_in": "r2SCAN", "place": "the interior of Si", "sort": "as an interstitial", "height_over_the_boundary_A": -14.4, "neighbours": "2 Si at 1.61 Å", "counts_as_the_interface": false, "energy_eV": {"r2SCAN": 0.24}}, {"relaxed_in": "r2SCAN", "place": "the interior of Si", "sort": "as an interstitial", "height_over_the_boundary_A": -11.5, "neighbours": "2 Si at 1.61 Å", "counts_as_the_interface": false, "energy_eV": {"r2SCAN": 0.11, "HSE06": 0.11}}, {"relaxed_in": "r2SCAN", "place": "the interface", "sort": "as an interstitial", "height_over_the_boundary_A": 0.2, "neighbours": "2 Si at 1.62 Å", "counts_as_the_interface": true, "energy_eV": {"r2SCAN": 0.03}, "band_offset_shift_eV": {"r2SCAN": 0.01}}, {"relaxed_in": "r2SCAN", "place": "the interface", "sort": "as an interstitial", "height_over_the_boundary_A": 1.8, "neighbours": "2 Si at 1.61 to 1.62 Å", "counts_as_the_interface": true, "energy_eV": {"r2SCAN": 0.0, "HSE06": 0.0}, "band_offset_shift_eV": {"r2SCAN": -0.01, "HSE06": -0.01}}, {"relaxed_in": "r2SCAN", "place": "the interface", "sort": "as an interstitial", "height_over_the_boundary_A": 2.1, "neighbours": "2 Si at 1.61 to 1.62 Å", "counts_as_the_interface": true, "energy_eV": {"r2SCAN": 0.02}, "band_offset_shift_eV": {"r2SCAN": 0.01}}, {"relaxed_in": "r2SCAN", "place": "the interface", "sort": "as an interstitial", "height_over_the_boundary_A": 4.0, "neighbours": "2 Si at 1.61 Å", "counts_as_the_interface": true, "energy_eV": {"r2SCAN": 0.01, "HSE06": 0.02}, "band_offset_shift_eV": {"r2SCAN": 0.01, "HSE06": 0.01}}, {"relaxed_in": "r2SCAN", "place": "the interior of Si₀.₇₅Ge₀.₂₅", "sort": "as an interstitial", "height_over_the_boundary_A": 13.7, "neighbours": "2 Si at 1.61 Å", "counts_as_the_interface": false, "energy_eV": {"r2SCAN": 0.01, "HSE06": 0.01}}], "change_in_an_electrons_potential_energy": {"about": "In r²SCAN, with the dopant on that lowest site: the median over the other atoms in slices of 4 Å, against the deep atoms of Si.", "height_over_the_boundary_A": [-25, -21, -17, -13, -10, -6, -2, 2, 6, 10, 14, 18, 21, 25], "eV": [0.0, 0.0, 0.0, 0.0, 0.0, 0.0, 0.0, -0.06, 0.01, -0.01, -0.01, -0.01, 0.0, 0.0]}, "structures": {"about": "Cartesian positions in Å, both relaxed in r²SCAN. The doped one has the lowest site at the interface, and began from PET-MAD's relaxed structure. Atoms count from 1.", "cell": [[9.4299, 0.0, 0.0], [3.1433, 8.8906, 0.0], [0.0, 0.0, 54.2579]], "boundary_z": 26.69, "clean": ["Si -0.015 0.019 0.723", "Si 6.272 4.464 0.723", "Si 7.082 6.674 0.694", "Si 0.796 2.229 0.694", "Si 7.061 -0.008 0.693", "Si 3.918 4.437 0.693", "Si 3.150 2.212 0.707", "Si 9.436 6.657 0.707", "Si 3.925 7.783 2.631", "Si 7.069 3.338 2.630", "Si 6.284 7.782 2.619", "Si 9.428 3.337 2.619", "Si 6.284 1.113 2.619", "Si 3.141 5.558 2.619", "Si 3.930 1.110 2.634", "Si 10.217 5.555 2.634", "Si 3.139 2.227 4.552", "Si 9.427 6.672 4.551", "Si 7.069 6.668 4.545", "Si 0.782 2.223 4.546", "Si 7.073 0.002 4.546", "Si 3.929 4.448 4.546", "Si 0.000 0.000 4.557", "Si 6.286 4.445 4.557", "Si 3.926 1.113 6.475", "Si 10.213 5.559 6.475", "Si 6.285 7.780 6.472", "Si 9.428 3.336 6.473", "Si 3.928 7.780 6.479", "Si 7.071 3.335 6.480", "Si 6.285 1.113 6.472", "Si 3.141 5.558 6.472", "Si -0.002 0.001 8.402", "Si 6.284 4.447 8.402", "Si 7.071 6.669 8.398", "Si 0.784 2.224 8.399", "Si 7.070 0.001 8.398", "Si 3.926 4.446 8.398", "Si 3.141 2.224 8.400", "Si 9.428 6.669 8.401", "Si 3.927 7.781 10.326", "Si 7.070 3.336 10.326", "Si 6.285 7.781 10.324", "Si 9.428 3.336 10.324", "Si 6.285 1.113 10.324", "Si 3.142 5.558 10.324", "Si 3.928 1.112 10.325", "Si 10.214 5.558 10.325", "Si 3.141 2.223 12.250", "Si 9.428 6.669 12.249", "Si 7.070 6.669 12.249", "Si 0.784 2.224 12.249", "Si 7.070 0.001 12.249", "Si 3.927 4.446 12.249", "Si -0.002 0.001 12.250", "Si 6.284 4.446 12.251", "Si 3.927 1.113 14.175", "Si 10.214 5.558 14.175", "Si 6.285 7.781 14.175", "Si 9.428 3.335 14.175", "Si 3.928 7.780 14.174", "Si 7.071 3.335 14.174", "Si 6.285 1.112 14.175", "Si 3.142 5.558 14.175", "Si -0.001 0.001 16.098", "Si 6.285 4.446 16.099", "Si 7.071 6.669 16.100", "Si 0.784 2.223 16.100", "Si 7.071 0.001 16.101", "Si 3.927 4.447 16.100", "Si 3.142 2.224 16.099", "Si 9.428 6.669 16.100", "Si 3.928 7.780 18.023", "Si 7.071 3.335 18.023", "Si 6.285 7.780 18.025", "Si 9.429 3.335 18.026", "Si 6.285 1.112 18.026", "Si 3.142 5.557 18.027", "Si 3.927 1.113 18.024", "Si 10.214 5.557 18.024", "Si 3.142 2.222 19.949", "Si 9.429 6.668 19.949", "Si 7.071 6.670 19.952", "Si 0.785 2.224 19.952", "Si 7.071 0.000 19.952", "Si 3.929 4.445 19.952", "Si -0.001 0.002 19.945", "Si 6.285 4.447 19.945", "Si 3.930 1.110 21.873", "Si 10.217 5.555 21.873", "Si 6.284 7.779 21.879", "Si 9.427 3.334 21.879", "Si 3.926 7.782 21.868", "Si 7.070 3.336 21.867", "Si 6.287 1.113 21.878", "Si 3.144 5.558 21.877", "Si 0.000 -0.002 23.793", "Si 6.287 4.443 23.793", "Si 7.073 6.667 23.804", "Si 0.787 2.222 23.804", "Si 7.071 0.000 23.804", "Si 3.929 4.446 23.805", "Si 3.141 2.227 23.791", "Si 9.427 6.672 23.791", "Si 3.941 7.763 25.700", "Si 7.084 3.317 25.700", "Si 6.295 7.789 25.729", "Si 9.438 3.343 25.729", "Si 6.274 1.107 25.730", "Si 3.131 5.552 25.730", "Si 3.920 1.123 25.716", "Si 10.207 5.568 25.717", "Si 3.149 2.214 27.658", "Si 9.435 6.659 27.658", "Si 7.085 6.703 27.667", "Si 0.799 2.258 27.667", "Si 7.035 -0.001 27.667", "Si 3.892 4.444 27.667", "Ge -0.014 0.020 27.631", "Ge 6.273 4.465 27.631", "Si 3.937 1.100 29.586", "Si 10.224 5.545 29.586", "Si 6.313 7.774 29.617", "Si 9.456 3.328 29.617", "Ge 3.931 7.776 29.623", "Ge 7.075 3.331 29.623", "Si 6.283 1.084 29.617", "Si 3.139 5.530 29.617", "Si -0.003 0.005 31.581", "Si 6.283 4.451 31.580", "Si 7.046 6.670 31.565", "Si 0.760 2.225 31.566", "Si 7.080 0.026 31.566", "Si 3.936 4.472 31.566", "Ge 3.138 2.232 31.533", "Ge 9.424 6.676 31.532", "Si 3.937 7.769 33.492", "Si 7.080 3.324 33.492", "Si 6.283 7.753 33.515", "Si 9.427 3.308 33.515", "Si 6.313 1.106 33.515", "Si 3.169 5.551 33.515", "Ge 3.934 1.104 33.529", "Ge 10.220 5.550 33.529", "Si 3.139 2.230 35.480", "Si 9.425 6.675 35.481", "Si 7.078 6.693 35.465", "Si 0.792 2.247 35.465", "Si 7.047 0.003 35.465", "Si 3.904 4.448 35.465", "Ge -0.004 0.006 35.440", "Ge 6.283 4.451 35.440", "Si 3.936 1.102 37.393", "Si 10.223 5.547 37.392", "Si 6.312 7.774 37.415", "Si 9.456 3.329 37.414", "Ge 3.933 7.771 37.436", "Ge 7.078 3.326 37.435", "Si 6.283 1.085 37.415", "Si 3.140 5.530 37.415", "Si -0.006 0.008 39.385", "Si 6.281 4.453 39.384", "Si 7.047 6.672 39.365", "Si 0.760 2.227 39.365", "Si 7.077 0.024 39.365", "Si 3.934 4.470 39.365", "Ge 3.139 2.228 39.342", "Ge 9.425 6.673 39.341", "Si 3.935 7.770 41.296", "Si 7.079 3.325 41.295", "Si 6.282 7.753 41.316", "Si 9.426 3.308 41.316", "Si 6.312 1.106 41.315", "Si 3.169 5.552 41.315", "Ge 3.934 1.104 41.338", "Ge 10.220 5.550 41.338", "Si 3.136 2.231 43.287", "Si 9.423 6.676 43.287", "Si 7.076 6.692 43.266", "Si 0.789 2.247 43.266", "Si 7.046 0.004 43.266", "Si 3.903 4.450 43.265", "Ge -0.005 0.005 43.245", "Ge 6.281 4.450 43.244", "Si 3.934 1.103 45.199", "Si 10.221 5.549 45.199", "Si 6.313 7.775 45.215", "Si 9.456 3.330 45.215", "Ge 3.934 7.772 45.240", "Ge 7.077 3.327 45.240", "Si 6.281 1.086 45.216", "Si 3.138 5.531 45.215", "Si -0.008 0.010 47.188", "Si 6.279 4.455 47.188", "Si 7.047 6.672 47.166", "Si 0.760 2.227 47.166", "Si 7.076 0.025 47.165", "Si 3.932 4.470 47.165", "Ge 3.139 2.228 47.151", "Ge 9.426 6.673 47.151", "Si 3.932 7.773 49.100", "Si 7.076 3.328 49.100", "Si 6.279 7.753 49.114", "Si 9.423 3.308 49.114", "Si 6.313 1.108 49.114", "Si 3.170 5.553 49.114", "Ge 3.935 1.102 49.148", "Ge 10.222 5.549 49.149", "Si 3.134 2.234 51.095", "Si 9.420 6.680 51.095", "Si 7.074 6.695 51.063", "Si 0.788 2.250 51.063", "Si 7.045 0.005 51.064", "Si 3.902 4.451 51.064", "Ge -0.003 0.003 51.057", "Ge 6.283 4.449 51.057", "Si 3.921 1.121 53.023", "Si 10.208 5.566 53.023", "Si 6.323 7.781 53.014", "Si 9.467 3.336 53.014", "Ge 3.941 7.761 53.052", "Ge 7.085 3.316 53.051", "Si 6.271 1.078 53.013", "Si 3.128 5.523 53.013"], "doped": ["Si -0.011 0.015 0.723", "Si 6.275 4.460 0.723", "Si 7.085 6.670 0.696", "Si 0.799 2.224 0.697", "Si 7.065 -0.013 0.696", "Si 3.922 4.433 0.697", "Si 3.152 2.209 0.708", "Si 9.438 6.655 0.708", "Si 3.925 7.783 2.629", "Si 7.068 3.338 2.629", "Si 6.283 7.783 2.615", "Si 9.426 3.337 2.616", "Si 6.283 1.114 2.615", "Si 3.139 5.560 2.616", "Si 3.929 1.109 2.632", "Si 10.216 5.554 2.631", "Si 3.135 2.232 4.543", "Si 9.421 6.677 4.542", "Si 7.064 6.673 4.540", "Si 0.778 2.227 4.541", "Si 7.067 0.007 4.540", "Si 3.924 4.452 4.541", "Si -0.006 0.005 4.549", "Si 6.281 4.451 4.549", "Si 3.918 1.123 6.465", "Si 10.205 5.568 6.464", "Si 6.275 7.791 6.460", "Si 9.419 3.346 6.461", "Si 3.919 7.789 6.470", "Si 7.062 3.344 6.470", "Si 6.275 1.123 6.460", "Si 3.132 5.568 6.461", "Si -0.016 0.016 8.386", "Si 6.270 4.462 8.386", "Si 7.058 6.683 8.384", "Si 0.771 2.238 8.385", "Si 7.057 0.015 8.384", "Si 3.914 4.460 8.385", "Si 3.127 2.238 8.384", "Si 9.414 6.684 8.382", "Si 3.909 7.798 10.307", "Si 7.053 3.353 10.307", "Si 6.265 7.800 10.303", "Si 9.409 3.354 10.304", "Si 6.265 1.132 10.303", "Si 3.123 5.577 10.304", "Si 3.909 1.131 10.307", "Si 10.196 5.575 10.303", "Si 3.118 2.247 12.226", "Si 9.404 6.693 12.219", "Si 7.048 6.692 12.226", "Si 0.761 2.245 12.228", "Si 7.047 0.024 12.226", "Si 3.905 4.469 12.228", "Si -0.026 0.024 12.225", "Si 6.261 4.470 12.225", "Si 3.900 1.140 14.149", "Si 10.188 5.584 14.139", "Si 6.257 7.809 14.145", "Si 9.401 3.362 14.148", "Si 3.900 7.807 14.148", "Si 7.044 3.362 14.148", "Si 6.257 1.141 14.144", "Si 3.114 5.585 14.148", "Si -0.033 0.033 16.066", "Si 6.255 4.480 16.066", "Si 7.041 6.701 16.067", "Si 0.754 2.254 16.073", "Si 7.040 0.033 16.066", "Si 3.899 4.478 16.073", "Si 3.111 2.257 16.069", "Si 9.397 6.702 16.052", "Si 3.894 7.816 17.988", "Si 7.039 3.372 17.988", "Si 6.250 7.819 17.986", "Si 9.395 3.370 17.994", "Si 6.250 1.151 17.986", "Si 3.110 5.594 17.994", "Si 3.893 1.151 17.994", "Si 10.183 5.592 17.967", "Si 3.105 2.268 19.916", "Si 9.393 6.711 19.873", "Si 7.036 6.712 19.907", "Si 0.748 2.261 19.923", "Si 7.034 0.043 19.907", "Si 3.896 4.488 19.923", "Si -0.039 0.041 19.906", "Si 6.253 4.490 19.906", "Si 3.889 1.161 21.838", "Si 10.185 5.594 21.773", "Si 6.243 7.833 21.826", "Si 9.393 3.374 21.850", "Si 3.887 7.827 21.830", "Si 7.036 3.386 21.830", "Si 6.245 1.167 21.826", "Si 3.111 5.601 21.850", "Si -0.051 0.049 23.750", "Si 6.253 4.507 23.750", "Si 7.031 6.726 23.743", "Si 0.749 2.270 23.791", "Si 7.028 0.055 23.743", "Si 3.893 4.492 23.791", "Si 3.103 2.275 23.764", "Si 9.384 6.727 23.649", "Si 3.876 7.807 25.654", "Si 7.061 3.391 25.654", "Si 6.215 7.849 25.655", "Si 9.413 3.391 25.729", "Si 6.242 1.200 25.654", "Si 3.092 5.588 25.729", "Si 3.887 1.168 25.686", "Si 10.166 5.623 25.538", "Si 3.142 2.222 27.660", "Si 9.297 6.855 27.314", "Si 6.987 6.765 27.580", "Si 0.792 2.275 27.683", "Si 7.007 0.113 27.580", "Si 3.875 4.455 27.683", "Ge -0.036 0.027 27.625", "Ge 6.270 4.485 27.625", "Si 3.941 1.092 29.589", "Si 10.382 5.321 29.920", "Si 6.322 7.765 29.611", "Si 9.481 3.191 29.732", "Ge 3.929 7.751 29.635", "Ge 7.097 3.324 29.635", "Si 6.286 1.073 29.610", "Si 3.261 5.458 29.733", "Si 0.016 -0.084 31.635", "Si 6.359 4.400 31.635", "Si 7.075 6.634 31.570", "Si 0.790 2.110 31.659", "Si 7.102 -0.015 31.569", "Si 4.032 4.402 31.660", "Ge 3.169 2.184 31.569", "Ge 9.456 6.629 31.656", "Si 3.967 7.697 33.542", "Si 7.136 3.269 33.543", "Si 6.315 7.703 33.533", "Si 9.473 3.249 33.580", "Si 6.348 1.058 33.532", "Si 3.207 5.487 33.580", "Ge 3.970 1.052 33.560", "Ge 10.257 5.497 33.631", "Si 3.178 2.172 35.520", "Si 9.456 6.630 35.557", "Si 7.110 6.646 35.492", "Si 0.834 2.192 35.520", "Si 7.079 -0.043 35.492", "Si 3.941 4.389 35.520", "Ge 0.027 -0.044 35.479", "Ge 6.318 4.404 35.479", "Si 3.971 1.051 37.430", "Si 10.254 5.502 37.456", "Si 6.343 7.727 37.443", "Si 9.490 3.283 37.460", "Ge 3.965 7.724 37.473", "Ge 7.112 3.282 37.473", "Si 6.317 1.041 37.443", "Si 3.171 5.483 37.460", "Si 0.024 -0.034 39.418", "Si 6.312 4.412 39.418", "Si 7.075 6.630 39.395", "Si 0.791 2.183 39.405", "Si 7.108 -0.015 39.395", "Si 3.965 4.427 39.405", "Ge 3.169 2.187 39.373", "Ge 9.453 6.636 39.391", "Si 3.962 7.733 41.328", "Si 7.107 3.289 41.328", "Si 6.308 7.717 41.341", "Si 9.453 3.272 41.348", "Si 6.340 1.071 41.341", "Si 3.196 5.515 41.348", "Ge 3.962 1.066 41.367", "Ge 10.248 5.512 41.379", "Si 3.162 2.198 43.312", "Si 9.447 6.645 43.318", "Si 7.101 6.661 43.291", "Si 0.816 2.215 43.295", "Si 7.071 -0.028 43.291", "Si 3.928 4.416 43.295", "Ge 0.018 -0.025 43.271", "Ge 6.305 4.421 43.271", "Si 3.956 1.076 45.223", "Si 10.242 5.521 45.227", "Si 6.333 7.749 45.236", "Si 9.477 3.303 45.238", "Ge 3.955 7.743 45.263", "Ge 7.099 3.298 45.263", "Si 6.302 1.059 45.236", "Si 3.159 5.504 45.238", "Si 0.010 -0.013 47.205", "Si 6.297 4.433 47.205", "Si 7.064 6.650 47.184", "Si 0.778 2.204 47.186", "Si 7.094 0.003 47.184", "Si 3.951 4.448 47.186", "Ge 3.156 2.207 47.169", "Ge 9.442 6.653 47.171", "Si 3.946 7.756 49.116", "Si 7.090 3.311 49.116", "Si 6.293 7.735 49.127", "Si 9.436 3.290 49.128", "Si 6.327 1.092 49.127", "Si 3.184 5.537 49.128", "Ge 3.949 1.084 49.163", "Ge 10.236 5.529 49.165", "Si 3.145 2.221 51.104", "Si 9.431 6.667 51.104", "Si 7.086 6.681 51.074", "Si 0.800 2.236 51.075", "Si 7.056 -0.008 51.074", "Si 3.912 4.437 51.075", "Ge 0.006 -0.009 51.066", "Ge 6.293 4.437 51.066", "Si 3.928 1.112 53.030", "Si 10.215 5.557 53.031", "Si 6.329 7.774 53.018", "Si 9.472 3.328 53.019", "Ge 3.949 7.751 53.058", "Ge 7.092 3.306 53.058", "Si 6.277 1.069 53.018", "Si 3.134 5.514 53.018", "O 9.918 5.983 28.525"]}, "run_times": ["r²SCAN relaxation in our DFT code, 25 runs (224 to 225 atoms): 134 to 860 s each on 16 vCPUs (AMD EPYC).", "search of the dopant's sites with the learned potential PET-MAD (224 atoms): 872 s on 16 vCPUs (AMD EPYC).", "r²SCAN single point in our DFT code, 12 runs (224 to 449 atoms): 272 to 694 s each on 32 vCPUs (AMD EPYC).", "r²SCAN single point in our DFT code, 11 runs (224 to 225 atoms): 57 to 273 s each on 16 vCPUs (AMD EPYC).", "HSE06 single point in our DFT code, 5 runs (224 to 225 atoms): 171 to 514 s each on 60 vCPUs (AMD EPYC, Intel Xeon).", "HSE06 single point in our DFT code, 5 runs (224 to 225 atoms): 107 to 140 s each on 32 vCPUs (AMD EPYC).", "r²SCAN relaxation in our DFT code, 4 runs (448 to 449 atoms): 118 to 406 s each on 32 vCPUs (AMD EPYC).", "r²SCAN band edges of a bulk crystal in our DFT code, 4 runs (2 to 8 atoms): 4 to 16 s each on 16 vCPUs (AMD EPYC).", "HSE06 band edges of a bulk crystal in our DFT code, 2 runs (2 to 8 atoms): 6 to 18 s each on 16 vCPUs (AMD EPYC)."]}